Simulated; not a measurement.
{"formula": "YTe", "space_group": "P-6m2", "property": "plasma frequency and Fermi velocity", "method": {"name": "r²SCAN+rVV10", "program": "The DFT code and BoltzTraP2 26.3.1", "known_error": "In our tests on 28 metals, its plasma frequencies missed the measured ones by 13% in the median and were mostly too high, most of all in the magnets Fe and FeSn, at 1.7 and 2.6 times the measured."}, "notes": ["BoltzTraP2 interpolated the bands from 270 irreducible k-points. The sums over the Fermi surface are at 300 K, without spin–orbit coupling. The plasma frequency is Drude's, unscreened. All electrons are taken to have one mean free path λ, which isn't calculated. Correlations that make electrons heavier are left out.", "These are the figures of the magnetic order that is given, and can change much with that order.", "The remaining notes are on the crystal's structure and ground state.", "r²SCAN+rVV10 can give a metal moments that are too large, or that the real one lacks, and can choose the wrong order."], "caution": "The crystal's structure or ground state is in some doubt; see the notes after the results.", "structure": {"cell": {"a": 4.088, "c": 4.048}, "sites": [["Y", "1a", 0, 0, 0], ["Te", "1d", "1/3", "2/3", 0.5]], "relaxed_in": "r²SCAN+rVV10", "starting_structure": "a calculated one from the Alexandria database"}, "values": {"plasma_frequency_eV": 2.46, "rms_fermi_velocity_1e5_m_per_s": 4.87, "resistivity_times_mean_free_path_1e-16_ohm_m2": 41.0, "lowest_plasma_frequency_eV": 2.36, "highest_plasma_frequency_eV": 2.64, "resistivity_times_mean_free_path_along_best_axis_1e-16_ohm_m2": 35.1, "resistivity_times_mean_free_path_along_worst_axis_1e-16_ohm_m2": 44.9, "spin_polarisation_of_current_percent": 3}, "ground_state": {"method": "r²SCAN+rVV10", "program": "dft", "energy_above_hull_meV_per_atom": 9, "magnetic_order": "ferromagnetic"}, "notes_on_the_results": {"notes": ["The plasma frequency is 2.36 eV in the ab plane and 2.64 along c, with a root mean square of 2.46.", "The resistivity times λ is 44.9 × 10⁻¹⁶ Ω m² in the ab plane and 35.1 along c, with a harmonic mean of 41.0.", "The mean plasma frequency is 1.77 eV for the majority spin and 1.71 eV for the minority spin, which add in squares. In these sums the two spins have 0.12 and 0.17 states per eV and atom, with root-mean-square velocities of 5.46 and 4.41 × 10⁵ m/s. With one relaxation time, the current's spin polarisation is 3%, in favour of the majority spin.", "The remaining notes are on the crystal's structure and ground state.", "The crystal lies 9 meV per atom above another structure of this formula, one built by analogy with a form of ScTe, in space group P6_3/mmc."]}, "run_times": {"this_property": ["r²SCAN+rVV10 single point with band energies, 3 runs (2 atoms, 16×16×16 k-mesh, spin-polarised): from 33 s (bands at 133 k-points) to 35 s (bands at 320 k-points) on 4 vCPUs (Intel Xeon), summing to 1.7 min.", "BoltzTraP2, band interpolation and Boltzmann transport, 2 runs (2 atoms, 2 bands): 5 s (133 irreducible k-points) and 5 s (270 irreducible k-points) on 4 vCPUs (Intel Xeon).", "Together these used 7.5 vCPU-minutes."]}}